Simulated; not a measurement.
{"step": "Ru(Me-amd)2(CO)2* → Ru(Me-amd)2(CO)* + CO*", "abbreviations": {"Me-amd": "N,N'-dimethylacetamidinate, C4H9N2"}, "face": "Ru(10-15)", "about": "Part of a network of reactions for the thermal atomic layer deposition of Ru on itself. The slab was cut from the crystal at rev-vdW-DF2's lattice (a = 2.711, c = 4.276 Å), and is 7.2 Å thick, with its lowest 50% of atoms held. It has narrow (0001) terraces, between steps of both close-packed sorts. In rev-vdW-DF2's tests of this slab with Cl, CO and an adatom, a finer k-mesh than the energies' moved an energy of adsorption by up to 0.01 eV (0.6%), a wider cell (where the site was the same) by 0.01 eV (0.6%), and more held layers by 0.13 eV (7.0%), where the percentages are of those energies' mean size.", "method": "Plane-wave PAW DFT in our DFT code. rev-vdW-DF2 made the structures and vibrations, from starts that learned potentials proposed, and r²SCAN+rVV10, optB88-vdW and RPBE are single points on those structures. optB88-vdW is close kin to rev-vdW-DF2, so their agreement shows little, and RPBE has no dispersion, so it binds large fragments too weakly. A star marks what is adsorbed. Each fragment is alone in its cell on a clean face, where a film that grows is crowded and rough. Energies are electronic, with no zero-point energy unless they say so. The slab is Ru100, with its lowest 50 atoms held, in a cell of 1.69 nm² by 25 Å, with a dipole correction. Its k-mesh is 2×2 shifted for structures and 2×2 shifted for energies, which are extrapolated from a Gaussian smearing of 0.2 eV. Each energy had a search for lower electronic states. rev-vdW-DF2's also tested for a magnet, and the other methods have spin only where it found one. Wavenumbers are with the slab held still, so by the reduced mass the stretch of a bond to one of its atoms is too low, by up to about half where that atom is much the lighter. Reactants and products are each at their lowest found, and apart, from runs that aren't among those timed here. For a metal complex that any cycle doses, a whole silane, H2, O2, O3 and N2O, that is only among the forms in which it lands from the gas. Free molecules and solids were relaxed in rev-vdW-DF2 too, in cells and meshes of their own, and each method has one cutoff for them and the slab. Atoms count as bonded within 1.22 times the sum of their covalent radii plus 0.1 Å, and hollows of different stacking aren't told apart.", "search": "The learned potential PET-MAD began 18 scans and 40 guesses with the bonds half made, and refined the lowest, which it also tried at 24 other places. Another learned potential climbed from 32 copies of the lowest tops. DFT tried 2 of the lowest paths, and a lower one may exist. Moves between sites and conformers are taken to be faster than the step. One calculator jumped between all these structures, which is the likely cause of any warning on its trajectory's energy.", "known_errors": ["Against 15 barriers of small molecules on Ru, Rh, Ir and NiAl, derived from measurements (three are those of functionals that match molecular beams, one of them RPBE), the mean absolute error was 0.41 eV (46% of the mean size) in rev-vdW-DF2, 0.50 (55%) in r²SCAN+rVV10, 0.35 (39%) in optB88-vdW and 0.16 (18%) in RPBE. On average rev-vdW-DF2 put the 7 from the gas 0.56 eV (77%) too low, the 5 splittings on the surface 0.29 eV (31%) too low and the 3 recombinations 0.28 eV (22%) too high. In rev-vdW-DF2, 29 differences between them of over 0.2 eV (0.87 on average) were 58% off, and 86% had the right sign. So rev-vdW-DF2 missed our pass mark (0.2 eV and 25%, with differences under 50% off and 85% right in sign). RPBE met it. Trends between faces are barely tested. No measured case had a halogen, a precursor or a large ligand, or was on Mo or a silicide.", "In all 26 whole reactions that were checked against tabulated enthalpies (of metal halides, carbonyls and RuO₄), all four methods put the way from the gaseous precursor to the film too far uphill, by a mean 1.6 to 1.9 eV a molecule (47% to 57% of the mean size). Their spread doesn't show this error, and how it's shared among the steps is unknown.", "A random 162 steps were searched again on PET-MAD alone, about three times as hard and from another seed. In rev-vdW-DF2 its top was over 0.1 eV lower (about 14% of a typical barrier) in 24, and that much higher in 11. Only 10 of the lower ones were converged saddles that lead to the products, and those were at most 0.5 eV lower.", "As a test of the program alone, VASP made r²SCAN+rVV10 single points on the same structures for 1099 steps of smaller fragments without spin. Its barriers differed from our DFT code's by a mean 0.004 eV (0.6% of their mean size), and by at most 0.03."], "outcome": "The top is a saddle that was converged on DFT's forces, with a negative curvature along its mode. DFT relaxations from its two sides gave the structures before and after it. Those could stop at 0.05 eV/Å, so either may be a shelf and no true minimum. It's the highest point of a path of several stages, not all of which DFT followed.", "top_above_the_reactants_eV": {"rev-vdW-DF2": 0.45, "r²SCAN+rVV10": 0.54, "optB88-vdW": 0.48, "RPBE": 0.49, "range": "0.09 eV, 18% of their mean size (0.09 eV without RPBE)"}, "top_above_the_free_molecule_eV": {"rev-vdW-DF2": -5.22, "r²SCAN+rVV10": -5.89, "optB88-vdW": -5.06, "RPBE": -1.39, "range": "4.50 eV, 103% of their mean size (0.83 eV without RPBE)", "signs": "agree"}, "reaction_energy_eV": {"rev-vdW-DF2": -1.06, "r²SCAN+rVV10": -1.11, "optB88-vdW": -1.07, "RPBE": -1.18, "range": "0.12 eV, 11% of their mean size (0.05 eV without RPBE)", "signs": "agree"}, "rates": {"about": "By transition-state theory, at kT/h over the highest in free energy of the top and the two sides, with no tunnelling, diffusion or count of equivalent paths. Where two fragments meet, a constant is per site, and is to be multiplied by both coverages. The adsorbate's atoms vibrate harmonically on a rigid slab, with imaginary modes and those under 50 cm⁻¹ raised to that, which understates the entropy of what is loosely bound.", "°C": [200, 300, 400], "forward": {"rev-vdW-DF2_zero_point_change_to_the_top_eV": -0.02, "rev-vdW-DF2_prefactor_over_the_top_at_300_°C_per_s": "4.8e+12", "log10_rate_constant_per_s": {"rev-vdW-DF2": [8.1, 8.9, 9.5], "r²SCAN+rVV10": [7.1, 8.1, 8.8], "optB88-vdW": [7.8, 8.7, 9.3], "RPBE": [7.6, 8.5, 9.2], "range": [1.0, 0.8, 0.7], "range_without_RPBE": [1.0, 0.8, 0.7]}}, "backward": {"rev-vdW-DF2_zero_point_change_to_the_top_eV": 0.03, "rev-vdW-DF2_prefactor_over_the_top_at_300_°C_per_s": "2.7e+11", "log10_rate_constant_per_s": {"rev-vdW-DF2": [-4.9, -2.1, -0.1], "r²SCAN+rVV10": [-6.4, -3.3, -1.2], "optB88-vdW": [-5.4, -2.5, -0.4], "RPBE": [-6.6, -3.5, -1.3], "range": [1.7, 1.4, 1.2], "range_without_RPBE": [1.5, 1.2, 1.1]}}, "from_the_gas": {"about": "Of an ideal gas that is trapped at every collision, and then either leaves or takes this step, on 15 sites a nm².", "collisions_per_site_and_s_at_10_Pa": [4500.0, 4100.0, 3700.0], "log10_chance_per_collision": {"rev-vdW-DF2": [0.0, 0.0, 0.0], "r²SCAN+rVV10": [0.0, 0.0, 0.0], "optB88-vdW": [0.0, 0.0, 0.0], "RPBE": [0.0, -0.3, -1.7], "range": [0.0, 0.3, 1.7], "range_without_RPBE": [0.0, 0.0, 0.0]}}}, "in_rev-vdW-DF2": {"apart": {"Ru(Me-amd)2(CO)2*": "Ru to 2 Ru; N to 1 Ru (×3); C to 1 Ru (×3); N to 2 Ru; O to 1 Ru", "Ru(Me-amd)2(CO)*": "Ru to 5 Ru; N to 2 Ru; N to 1 Ru (×2); C to 1 Ru", "CO*": "C to 3 Ru; O to 2 Ru"}, "along_the_path": {"before": {"eV_against_the_top_on_the_structures_mesh": -0.41, "parting_Ru1–C32_Å": 2.0, "bonded": "Ru to 2 Ru; N to 1 Ru (×3); C to 1 Ru (×2); N to 2 Ru; C to 2 Ru; O to 1 Ru"}, "top": {"eV_against_the_top_on_the_structures_mesh": 0.0, "parting_Ru1–C32_Å": 3.23, "bonded": "Ru to 4 Ru; N to 1 Ru (×3); C to 1 Ru (×2); N to 2 Ru; C to 3 Ru"}, "after": {"eV_against_the_top_on_the_structures_mesh": -0.61, "parting_Ru1–C32_Å": 4.57, "bonded": "Ru to 5 Ru; N to 1 Ru (×3); C to 1 Ru (×2); N to 2 Ru; C to 2 Ru"}}, "at_the_top": {"bonds_to_the_slab_Å": {"Ru1–Ru(s)": [2.73, 2.87, 2.95, 3.0], "N6–Ru(s)": [2.05], "C7–Ru(s)": [2.13], "N12–Ru(s)": [2.05], "N21–Ru(s)": [2.14], "C22–Ru(s)": [2.2], "N27–Ru(s)": [2.06, 2.14], "C32–Ru(s)": [2.0, 2.03, 2.44]}, "own_bonds_Å": {"Ru1–N6": 2.09, "C2–N6": 1.46, "N6–C7": 1.41, "C7–C8": 1.5, "Ru1–N12": 2.21, "C7–N12": 1.46, "N12–C13": 1.47, "Ru1–N21": 2.2, "C17–N21": 1.47, "N21–C22": 1.45, "C22–C23": 1.51, "C22–N27": 1.39, "N27–C28": 1.47, "C32–O33": 1.21, "Ru1–C34": 1.85, "C34–O35": 1.17}, "bader_charge_e": -1.13, "bader_charges_e": {"Ru1": 0.73, "C2": 0.33, "N6": -1.01, "C7": 0.55, "C8": 0.03, "N12": -0.96, "C13": 0.32, "C17": 0.27, "N21": -0.93, "C22": 0.61, "C23": 0.03, "N27": -1.02, "C28": 0.31, "C32": 0.56, "O33": -1.08, "C34": 0.89, "O35": -1.13}, "work_function_eV": {"clean": 4.87, "with_it": 4.11}, "d_band_centre_of_the_bonded_atoms_when_clean_eV": -1.43, "largest_move_of_a_slab_atom_Å": 0.17, "wavenumbers_cm-1": "101i 66 69 82 96 108 115 120 130 140 147 162 167 170 177 188 208 217 221 227 239 246 249 264 283 325 332 338 351 358 369 400 433 438 453 462 467 483 489 503 523 530 545 579 623 726 731 873 912 992 997 1005 1013 1055 1072 1073 1075 1083 1086 1093 1096 1120 1126 1182 1191 1296 1299 1351 1353 1364 1378 1386 1390 1393 1408 1410 1415 1417 1422 1429 1434 1436 1437 1447 1463 1631 1901 2745 2871 2880 2906 2913 2921 2926 2946 2958 2980 3001 3002 3005 3027 3034 3035 3054 3065", "structure_Å": "Ru1 0.00 0.00 1.27; C2 -0.59 2.87 2.46; H3 -0.80 2.46 3.46; H4 -1.53 2.91 1.89; H5 -0.18 3.89 2.56; N6 0.35 2.01 1.74; C7 1.71 1.89 2.07; C8 2.40 2.78 3.07; H9 2.10 3.82 2.90; H10 3.49 2.72 2.94; H11 2.15 2.50 4.11; N12 2.04 0.47 1.99; C13 2.70 -0.10 3.17; H14 2.91 -1.16 2.99; H15 3.66 0.40 3.36; H16 2.06 -0.01 4.06; C17 1.19 -2.74 1.68; H18 1.33 -3.80 1.34; H19 1.30 -2.72 2.77; H20 1.98 -2.13 1.22; N21 -0.12 -2.19 1.27; C22 -1.17 -3.05 1.79; C23 -0.87 -3.94 2.98; H24 -1.71 -4.61 3.17; H25 -0.71 -3.32 3.89; H26 0.02 -4.56 2.83; N27 -2.49 -2.72 1.55; C28 -3.54 -3.06 2.53; H29 -4.50 -2.72 2.12; H30 -3.61 -4.14 2.71; H31 -3.35 -2.53 3.48; C32 -3.23 0.08 1.17; O33 -3.33 0.49 2.30; C34 -0.76 -0.25 2.94; O35 -1.13 -0.52 4.01; Ru(s) 0.71 0.59 -1.58; Ru(s) -0.52 -1.72 -0.78; Ru(s) -1.89 0.71 -0.76; Ru(s) 2.69 0.11 0.08; Ru(s) 1.41 2.56 0.07; Ru(s) -1.87 -3.91 -0.12; Ru(s) -3.09 -1.52 -0.01; Ru(s) -4.54 0.96 -0.11"}}, "notes": ["Ru(Me-amd)2(CO)2* is taken as it lands from the gas, with no full bond from its Ru to the slab. A form with one may be much lower, and may be the one in which it lands on another face.", "Whatever has over nine atoms other than H is in a wider cell than the rest. Each energy is taken against its own cell's clean slab."], "run_times": ["a search for a fragment's poses with the learned potential PET-MAD (135 atoms): 2,408 s on 16 vCPUs (AMD EPYC).", "a search for a step's saddles with the learned potential PET-MAD (135 atoms): 3,659 s on 16 vCPUs (Intel Xeon).", "rev-vdW-DF2 search for a saddle and its ends in our DFT code, with the learned potential PET-MAD choosing the steps (135 atoms): 6,704 s on 16 vCPUs (Intel Xeon).", "rev-vdW-DF2 relaxation of a slab in our DFT code (100 atoms): 60 s on 16 vCPUs (AMD EPYC).", "rev-vdW-DF2 single point on a slab in our DFT code, with a search for lower electronic states, 3 runs (100 to 135 atoms): 44 to 2,350 s each on 16 vCPUs (AMD EPYC, Intel Xeon).", "r²SCAN+rVV10 single point on a slab in our DFT code, with a search for lower electronic states, 2 runs (100 to 135 atoms): 226 to 803 s each on 16 vCPUs (AMD EPYC, Intel Xeon).", "optB88-vdW single point on a slab in our DFT code, with a search for lower electronic states, 2 runs (100 to 135 atoms): 54 to 76 s each on 16 vCPUs (AMD EPYC).", "RPBE single point on a slab in our DFT code, with a search for lower electronic states, 2 runs (100 to 135 atoms): 59 to 73 s each on 16 vCPUs (AMD EPYC, Intel Xeon).", "searches for saddles and their ends with a learned potential, and not DFT (135 atoms): 51 s on one shared H100.", "rev-vdW-DF2 force constants of an adsorbate by finite differences in our DFT code, 6 runs (135 atoms): 1,337 to 3,211 s each on 16 vCPUs (AMD EPYC, Intel Xeon)."]}